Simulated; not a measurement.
{"formula": "CdZnGe2P4", "space_group": "I-4", "property": "spin–orbit splittings at the band edges", "method": {"name": "r²SCAN with spin–orbit coupling", "program": "dft", "known_error": "In our tests on 11 semiconductors with no atom heavier than tellurium, r²SCAN's split-off energies were typically 5% under the measured ones (in Carrier and Wei, arXiv:cond-mat/0403409), while its gaps are usually too narrow, and its spin splittings have had only one test against measurement (Sakano et al., arXiv:1205.3005)."}, "notes": ["The bands, and so the gap, were made self-consistent with spin–orbit coupling, with no atom moved.", "Coordinates of k are in the reciprocal axes of the conventional cell.", "The remaining notes are on the crystal's structure and ground state.", "The gap in r²SCAN is typically 20 to 30% too narrow, by our tests."], "values": {"r²SCAN_gap_without_the_coupling_eV": 1.36, "r²SCAN_gap_with_the_coupling_eV": 1.35, "valence_top_at": "Γ", "conduction_bottom_at": "zone-boundary point k = (0.5, 0.5, 0)", "valence_split_off_energy_eV": 0.079, "valence_spin_splitting_meV": 1, "valence_spin_splitting_coefficient_α_eV_Å": 0.09, "conduction_spin_splitting_meV": 0, "conduction_spin_splitting_coefficient_α_eV_Å": "under 0.05"}, "structure": {"cell": {"a": 5.594, "c": 10.818}, "sites": [["Cd", "2a", 0, 0, 0], ["Zn", "2c", 0, 0.5, 0.25], ["Ge", "2b", 0, 0, 0.5], ["Ge", "2d", 0, 0.5, 0.75], ["P", "8g", 0.2311, 0.2379, 0.6302]], "relaxed_in": "r²SCAN", "starting_structure": "a calculated one from the Open Quantum Materials Database"}, "ground_state": {"method": "r²SCAN", "program": "dft", "energy_above_hull_meV_per_atom": 12, "magnetic_order": "none"}, "notes_on_the_results": {"notes": ["Without the coupling, the valence edge at Γ has three levels within 67 meV. With it, the second pair of levels there lies 52 meV lower than the first, and the third 118 meV lower. That fits one threefold level which the crystal field has split, with a split-off energy of 79 meV, though the levels' orbitals weren't examined.", "Without the coupling, the conduction edge isn't a threefold level that lies clear of the other bands, so it gets no split-off energy.", "Spins at the valence edge: the band's two branches lie within 1 meV of each other. Near Γ they part by 2αk, with a linear coefficient α of 0.09 eV Å across [0 0 1] and next to nothing along it. The spins turn the opposite way to k as k goes round the point, in Dresselhaus's pattern. Their component along any one axis makes up at most 50% of their squared length, with each direction of k weighted by its splitting squared.", "Spins at the conduction edge: the band's two branches lie within 1 meV of each other. Near the zone-boundary point k = (0.5, 0.5, 0) they have no splitting that is linear in k, or one with a coefficient under 0.05 eV Å."]}, "run_times": {"this_property": ["r²SCAN+SOC single point with band energies (8 atoms, 4×4×4 k-mesh, with a search for the band edges): 78 s on 16 vCPUs (Intel Xeon)."]}}